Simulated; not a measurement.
{"formula": "CaGa2Se4", "space_group": "I422", "property": "point defect", "of": {"defect": "Li on Ca's site"}, "method": {"name": "DD-RSH-CAM supercell at one k-point, with the atoms held where r²SCAN+rVV10 left them after a search in PBEsol, and corrected for its size", "program": "VASP 6.6.1, with our DFT code for the band gap and the permittivities, and pydefect 0.10.1 for the correction", "known_error": "Four deep acceptors' levels were 0.4 to 1.2 eV deeper than measured."}, "notes": ["Charges from +3 to −1 were calculated, in a supercell of 56 atoms whose images lie 12.3 Å apart. There, at one mean-value k-point, away from Γ, VASP relaxed 16 defect structures with PBEsol, and then, with r²SCAN+rVV10, the best at each charge that the defect held. A relaxation stops, often at its first step in the second functional, once it is predicted to gain under 4 meV more in the first or 8 meV in the second, and that gain is counted. One that runs out of steps may have up to 50 meV left. The size correction (after Kumagai and Oba) uses a static permittivity of 11.6 to 18.2 by axis.", "VASP then ran DD-RSH-CAM on four of the defect's structures and on the perfect cell, with the atoms held. Those are the states that were stable in r²SCAN or might become so, and the hybrid hasn't tested any other charge. The valence-band top is the perfect cell's highest level, moved by r²SCAN's step from its k-point to the true top, and the gap of 3.1 eV is DD-RSH-CAM's by our DFT code. DD-RSH-CAM's share of exact exchange falls from 100% at short range to 16% at long range, which is the inverse of the crystal's electronic permittivity, and is half way between at 0.4 Å.", "This Li has no valence electron left to give once the defect's charge is −1, so at +1 the further holes are on the host's atoms. Only the nearest neighbours are listed, so longer bonds may be left out.", "The remaining notes are on the crystal's structure and ground state.", "The gap in r²SCAN+rVV10 is typically 20 to 30% too narrow, by our tests."], "caution": "Some of these results are doubtful; see the notes after them.", "structure": {"cell": {"a": 7.487, "c": 6.196}, "sites": [["Ca", "2a", 0, 0, 0], ["Ga", "4c", 0, 0.5, 0], ["Se", "8j", 0.1749, 0.6749, 0.25]], "relaxed_in": "r²SCAN+rVV10", "starting_structure": "a calculated one from the Alexandria database"}, "values": {"host_band_gap_eV": 3.12, "stable_charges": [1, 0, -1], "further_charges_may_be_stable": true, "transition_levels": [{"charges": "+1/0", "above_valence_band_eV": 0.12, "below_conduction_band_eV": 2.99}, {"charges": "0/-1", "above_valence_band_eV": 0.34, "below_conduction_band_eV": 2.78}]}, "ground_state": {"method": "r²SCAN+rVV10", "program": "our DFT code", "energy_above_hull_meV_per_atom": 34, "magnetic_order": "none"}, "notes_on_the_results": {"notes": ["As the Fermi level rises through the gap, the defect's charge goes from +1 to 0, then −1. (+1/0) lies 0.12 eV above the valence-band top and 2.99 eV below the conduction-band bottom. (0/−1) lies 0.34 eV above the valence-band top and 2.78 eV below the conduction-band bottom.", "Counting from the valence-band top, the study from r²SCAN+rVV10's energies, in HSE06's gap of 2.6 eV, has (0/−1) at 0.35 eV. That puts (0/−1) 2.28 eV below HSE06's conduction-band bottom. That study's energy at a charge of 0 isn't plain r²SCAN's, whose self-interaction tends to spread a carrier. The trapped hole's energy is taken from its orbital, as calculated in the same structure without that carrier.", "At a charge of −1, it has 4 Se at 2.74 to 2.77 Å, where Ca had 8 Se at 3.17 Å and 4 Ga at 3.74 Å (of which 4 Ga are now 4.05 Å away and 4 Se are now 4.36 to 4.40 Å away), and lies 1.7 Å off the site. At a charge of 0, with one unpaired electron and 49% of the atoms' spin on one Se, it has 4 Se at 2.72 to 2.79 Å, where Ca had 8 Se at 3.17 Å and 4 Ga at 3.74 Å (of which 4 Ga are now 4.02 to 4.09 Å away and 4 Se are now 4.29 to 4.39 Å away), and lies 1.8 Å off the site. At a charge of +1, it has 8 Se at 2.89 to 3.46 Å and 4 Ga at 3.51 to 3.87 Å, where Ca had 8 Se at 3.17 Å and 4 Ga at 3.74 Å, and lies 0.3 Å off the site, and two Se have formed a bond of 2.41 Å.", "With self-interaction taken out, the study in r²SCAN traps a hole 0.35 eV from the valence-band top, at a charge of 0. Methods can differ by half an eV or more on such a carrier, even on one structure.", "No starting structure put a second hole into the first one's distortion, so a state with two may lie lower than any here, which would deepen its level or add one.", "The charge 0 is stable by only 0.11 eV, which is within this method's error, so it may not be stable at all.", "The remaining notes are on the crystal's structure and ground state.", "The crystal lies 34 meV per atom above another structure of this formula, a measured one (COD 1537523) in space group Fddd."]}, "run_times": {"this_property": ["Our DFT code, r²SCAN DFPT permittivity and Born charges with their ground state (7 atoms, 5×5×5 k-mesh, further k-points of its own for the field's response): 17 s on 16 vCPUs (Intel Xeon).", "Our DFT code, RPA@r²SCAN dielectric matrix at one q-point with its ground state (7 atoms, 4 k-points, 724 empty bands, 150 eV screening cutoff): 21 s on 16 vCPUs (Intel Xeon).", "Our DFT code, DD-RSH-CAM single point (7 atoms, 45 k-points): 21 s on 16 vCPUs (Intel Xeon).", "Our DFT code, DD-RSH-CAM's screened stand-in single point with band energies (7 atoms, 45 k-points, bands at 6 k-points): 63 s on 16 vCPUs (Intel Xeon).", "Our DFT code, r²SCAN single point, 2 runs (7 atoms): 6 s (45 k-points) and 11 s (6×6×6 k-mesh) on 4 vCPUs (AMD EPYC).", "Our DFT code, r²SCAN single point with band energies, 4 runs (7 atoms): from 4 s (5×5×5 k-mesh, bands at 4 k-points) to 14 s (45 k-points, bands at 61 k-points) on 4 vCPUs (AMD EPYC), summing to 35 s.", "Our DFT code, HSE06 single point with band energies (7 atoms, 45 k-points, bands at 6 k-points): 69 s on 16 vCPUs (Intel Xeon).", "Our DFT code, r²SCAN DFPT Γ-point phonons, permittivity and Born charges with their ground state (7 atoms, 5×5×5 k-mesh, further k-points of its own for the field's response): 53 s on 16 vCPUs (Intel Xeon).", "pydefect, finite-size charge corrections, 23 runs: 2 to 4 s each on 4 vCPUs, summing to 61 s.", "Its runs, timed or not, include those on the perfect crystal, and the semilocal search for the defect's structures."]}}